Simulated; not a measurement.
{"formula": "NaCaRuCl6", "space_group": "P-31c", "property": "Mössbauer parameters", "of": {"nucleus": "99Ru"}, "method": {"name": "r²SCAN+rVV10", "program": "dft", "known_error": "In our tests its isomer shifts missed 11 measured ones by 0.06 mm/s on average, of a range of 1.9."}, "notes": ["The parameters are for atoms at rest. Velocities are for the γ ray of 89.4 keV. The coupling is eQVzz, for the excited level's tabulated quadrupole moment Q of +231 mb (Stone, IAEA, INDC(NDS)-0833, 2021).", "The hyperfine field rests on the calculated magnetic order, leaves out its orbital and dipolar parts, which can be as large, and isn't given as a value. In our tests on two oxides, with parallel spins, it was 0.9 and 2.9 times the measured one.", "The isomer shift is against Ru metal, from the density at the nucleus by a straight line that is fitted to the measured shifts of 11 sites. Four of those are complex ions, which we calculated in salts of our own choice. We haven't compared this nucleus's calculated couplings with measured ones.", "The gradients are those of the magnetic state, whose order, uneven filling of the orbitals or slight distortion can give a site a gradient or an asymmetry that the structure's symmetry forbids.", "The gradient at Ru depends on how its open d shell is filled, which spin–orbit coupling, left out here, can change. In our tests on four salts of Fe with nearly degenerate d orbitals, the splittings were mostly 1.6 to 3 times too large.", "The remaining notes are on the crystal's structure and ground state.", "Without a U, the gap in r²SCAN+rVV10 of a compound with moments on an open d shell can be several times too narrow.", "r²SCAN+rVV10 can choose the wrong magnetic order, or give one to a crystal that really has none."], "caution": "The crystal's structure or ground state is in some doubt; see the notes after the results.", "structure": {"cell": {"a": 6.584, "c": 11.617}, "sites": [["Na", "2b", 0, 0, 0], ["Ca", "2c", "1/3", "2/3", 0.25], ["Ru", "2d", "2/3", "1/3", 0.25], ["Cl", "12i", 0.039, 0.3727, 0.631]], "relaxed_in": "r²SCAN+rVV10", "starting_structure": "a calculated one from the Alexandria database"}, "values": {"sites": {"Ru": {"isomer_shift_mm_per_s": -0.67, "quadrupole_coupling_mm_per_s": 1.39, "Vzz_1e21_V_per_m2": 17.9, "asymmetry": 0.02, "Vzz_axis": "along c", "contact_hyperfine_field_T": null}}}, "ground_state": {"method": "r²SCAN+rVV10", "program": "dft", "energy_above_hull_meV_per_atom": 35, "magnetic_order": "antiferromagnetic", "kind_of_order_is_decided_in_this_method": false}, "notes_on_the_results": {"notes": ["At Ru the calculation gives a contact hyperfine field of size 19.9 T.", "By Löwdin's projections, Ru's d orbitals hold 6.76 electrons, and dxy + dx²−y² − (dxz + dyz)/2 − dz² is +0.57, with z along the axis of Vzz. These counts move charge from anions to cations, so they compare only between sites with like neighbours, and to about 0.03 electron. A positive imbalance makes Vzz more positive, but uneven p orbitals, which aren't counted, often outweigh it.", "The remaining notes are on the crystal's structure and ground state.", "The magnetic order is undecided, since the lowest states are too close to rank with confidence.", "The gap depends on the order: in r²SCAN+rVV10 and on the same k-points, another state, with a net moment of 1.0 μB per formula unit, has a gap that is 0.17 eV narrower.", "The ground state leaves out spin–orbit coupling, which is strong on Ru, and can change or remove the moments, and with them the order and any gap."]}, "run_times": {"this_property": ["r²SCAN+rVV10 single point with electric field gradients (36 atoms, 72 k-points, spin-polarised): 2.0 min on 16 vCPUs (Intel Xeon).", "r²SCAN+rVV10 single point (36 atoms, 72 k-points, spin-polarised): 1.7 min on 16 vCPUs (Intel Xeon).", "Together these used 60 vCPU-minutes."]}}